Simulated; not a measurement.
{"formula": "Sc2O3", "space_group": "C2/m", "property": "point defect", "of": {"defect": "Al on Sc's site", "site": ["Sc", "4i", 0.4689, 0, 0.184]}, "method": {"name": "r²SCAN supercell at one k-point, searched from several starting structures in PBEsol, relaxed in VASP, given its energies by single points in our DFT code, corrected for its size, and set against HSE06's band edges", "program": "VASP 6.6.1 for the supercells' structures, with our DFT code for their energies, our DFT code for the band edges and the permittivity, and pydefect 0.10.1 for the correction", "known_error": "This sort of defect wasn't checked systematically, but donors' levels deeper than 0.1 eV were 0.4 eV from measured ones on average, and anion vacancies' 0.6 eV, and localised holes were up to 0.8 eV too deep; formation energies were 0.5 eV off for Schottky and Frenkel pairs, nearly all in halides, and a like calculation of neutral oxygen vacancies was 0.8 eV off. All those tests but the oxygen vacancies' had VASP's energies for the supercells, and not our DFT code's. The cells weren't relaxed again in our DFT code, which would usually change the energies only slightly. A capture's relaxation and emission peak are more sensitive to that."}, "notes": ["O₂ is taken as no richer than at 1000 K and 1 bar, and all else is at 0 K.", "An electron that might trap itself beside it wasn't sought. This Al has no valence electron left to give once the defect's charge is 0, so at +2 the further holes are on the host's atoms. Only the nearest neighbours are listed, so longer bonds may be left out. HSE06 often makes so wide a gap too narrow, by a few tenths of an eV or, in the widest, by over 2 eV, so levels may lie further from one edge or both than is given, and one just inside the true gap may be missed. The edges' error also passes into the formation energies of charged states, and of those with a shallow or localised carrier.", "The remaining notes are on the crystal's structure and ground state.", "The gap in r²SCAN is typically 20 to 30% too narrow, by our tests."], "caution": "The crystal's structure or ground state is in some doubt; see the notes after the results.", "values": {"host_band_gap_eV": 5.23, "stable_charges": null, "transition_levels": [{"charges": "+2/+1", "above_valence_band_eV": null, "below_conduction_band_eV": null}, {"charges": "+1/0", "above_valence_band_eV": null, "below_conduction_band_eV": null}], "formation_energy_with_fermi_level_at_valence_band_top_eV": {"+2": null, "+1": 0.19, "0": 0.88}, "formation_energy_with_fermi_level_in_mid_gap_eV": 0.88, "growth_for_these_energies": {"favours_the_defect": "most", "chemical_potentials_from_elements_at_0_K_eV": {"Al": -7.13, "Sc": -7.83}, "in_equilibrium_with": ["solid Sc₃AlO₆ from Alexandria"]}, "unpaired_electrons": {"+2": null, "+1": 1, "0": 0}, "capture_of_a_carrier": {"charge_before": 1, "captures": "electron", "zero_phonon_line_eV": 4.54, "relaxation_energy_eV": 1.3, "mean_phonon_energy_meV": 55, "huang_rhys_factor": 23.9, "classical_barrier_to_nonradiative_capture_eV": 2.01, "emission_peak_if_radiative_eV": 3.24, "emission_width_at_300_K_eV": 0.71}}, "structure": {"cell": {"a": 13.244, "b": 3.192, "c": 7.995, "beta": 100.61}, "sites": [["Sc", "4i", 0.1358, 0, 0.4867], ["Sc", "4i", 0.1917, 0, 0.1365], ["Sc", "4i", 0.4689, 0, 0.184], ["O", "2a", 0, 0, 0], ["O", "4i", 0.033, 0, 0.6586], ["O", "4i", 0.2907, 0, 0.3785], ["O", "4i", 0.3263, 0, 0.0349], ["O", "4i", 0.3741, 0, 0.7206]], "relaxed_in": "r²SCAN", "starting_structure": "a calculated one from the Open Quantum Materials Database"}, "ground_state": {"method": "r²SCAN", "program": "our DFT code", "energy_above_hull_meV_per_atom": 66, "magnetic_order": "none"}, "notes_on_the_results": {"notes": ["Charges from +2 to −2 were calculated, in a supercell of 75 atoms whose images lie 9.5 Å apart. There, at one mean-value k-point, away from Γ, VASP relaxed 18 defect structures with PBEsol, and then, with r²SCAN, the best at each charge that the defect held. A relaxation stops, often at its first step in the second functional, once it is predicted to gain under 4 meV more in the first or 8 meV in the second, and that gain is counted. One that runs out of steps may have up to 50 meV left. The size correction (after Kumagai and Oba) uses a static permittivity of 22 to 26 by axis. Of three sites it is on the one that is lowest at a charge of 0, by 0.84 and 0.91 eV in PBEsol. Its other charges were started only there, and on another site its levels may differ.", "Aligned by the mean electrostatic potential, HSE06's valence-band top lies 0.66 eV below r²SCAN's, and its conduction-band bottom 0.50 eV above r²SCAN's, whose gap is 4.06 eV with the supercell's settings. Unless it is said below, a deep level stays put while those edges move, so its depth changes by that edge's shift.", "The formation energies and levels are from single points in our DFT code with r²SCAN, at the same k-point, on the structures that VASP relaxed: the perfect cell's and the defect's at charges of +2 and 0, and also as the trapped hole distorts it. The elements' energies are our DFT code's too, as the chemical potentials are. The structures, the spins, the orbitals that decide which states count and the relaxation that follows a capture are VASP's. So are r²SCAN's own gap and band edges above, and the energy by which the perfect crystal traps a carrier, which therefore compares only roughly with the energies here.", "The level (+2/+1) isn't settled, since if the localised hole comes out too deep, it comes out too near the valence band. At the level (+1/0) the hole is localised on a single O (one with 1 Al and 3 Sc neighbours). Its energy is taken from the orbital that it empties, in the distorted cell with that orbital filled, since r²SCAN would spread it out, and moves with the valence-band top from r²SCAN to HSE06.", "At a charge of 0, it has 6 O at 1.87 to 2.19 Å, where Sc had 6 O at 2.04 to 2.26 Å. At a charge of +2, it has 5 O at 1.76 to 1.95 Å, where Sc had 6 O at 2.04 to 2.26 Å (of which 1 O is now 2.55 Å away), and lies 0.4 Å off the site, and two O have formed a bond of 1.55 Å. At a charge of +1 the defect has the localised hole. 70% of its orbital is on one O. The O's bond to Al, of 1.87 Å, lengthens by 0.03 Å, and its 3 bonds to Sc, of 2.04 to 2.39 Å, lengthen by between 0.09 and 0.49 Å. The O moves 0.30 Å relative to those neighbours.", "At a charge of +1 the defect can capture an electron from the conduction-band bottom, which frees 4.54 eV. The atoms then move, by 2.8 amu^½ Å in mass-weighted distance, and give 1.30 eV to phonons, so the emission peaks at 3.24 eV. Of that relaxation, 0.34 eV is the correction for the cell's size, mostly for the ions' polarisation beyond it. The motion and its forces are only those within the cell. By the forces that set off that motion, the phonons' mean energy is 55 meV, and so the Huang–Rhys factor is 24. That makes the band 0.63 eV wide at half its height in the cold, and 0.71 eV at 300 K. The two states' parabolas cross 2.0 eV up, which is the classical barrier to capture without light. Any error in HSE06's gap passes into these energies. Stiff modes rule the phonons' mean energy, so the Huang–Rhys factor is a lower bound. The electron is taken from its band's edge, though by this method it first traps itself in this crystal, by perhaps 0.24 eV, which would lower the zero-phonon line by as much. In our tests in GaN, this method's emission peaks were 0.15 to 0.9 eV too low.", "By this method a hole also traps itself in the perfect crystal, by 0.45 eV, so no more than the rest of its depth binds it to the defect.", "With two or more holes, this defect may have a lower structure than the search found, since the atoms around it can then bond or move in more ways than were tried. So the values that this is likeliest to change aren't given, and the others are for the structures that were found.", "The remaining notes are on the crystal's structure and ground state.", "The crystal lies 66 meV per atom above another structure of this formula, a measured one (COD 4501808) in space group Ia-3."]}, "run_times": {"this_property": ["Our DFT code, r²SCAN single point, 5 runs: from 5 s (15 atoms, 60 k-points) to 41 s (75 atoms, 1 k-point) on 4 vCPUs (Intel Xeon), summing to 2.5 min.", "Our DFT code, HSE06 single point with band energies (15 atoms, 36 k-points, bands at 4 k-points): 59 s on 16 vCPUs (AMD EPYC).", "Our DFT code, r²SCAN single point with band energies (15 atoms, 144 k-points, bands at 4 k-points): 13 s on 4 vCPUs (Intel Xeon 6975P-C).", "Our DFT code, r²SCAN DFPT Γ-point phonons, permittivity and Born charges with their ground state (15 atoms, 60 k-points, further k-points of its own for the field's response): 23 s on 16 vCPUs (AMD EPYC).", "pydefect, finite-size charge corrections, 21 runs: 2 to 4 s each on 4 vCPUs, summing to 50 s.", "Our DFT code, r²SCAN single point with band energies (15 atoms, 144 k-points, bands at 15 k-points): 15 s on 4 vCPUs (Intel Xeon).", "Its runs, timed or not, include those on the perfect crystal, and any on an element, but not those behind its hull of competing phases."]}}